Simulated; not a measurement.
{"defect": "a vacancy of O", "place": "9.0 Å from the electrode's outer plane at interface 2 and 1.8 Å from the boundary between the oxides, in the amorphous SiO₂", "stack": "amorphous HfO₂ and amorphous SiO₂ between TiN(001) electrodes with 1.7 more O per nm²", "series": ["A vacancy of O, in a stack of amorphous HfO₂ and amorphous SiO₂ between TiN(001) electrodes with 1.7 more O per nm², by its depth"], "model": "The clean cell has 311 atoms and an area of 116 Å², with sides of 10.8 and 10.8 Å. It repeats the electrode and the oxide with no vacuum, so it's a shorted capacitor with two interfaces, whose outer planes of metal are 23.0 Å apart. The amorphous HfO₂ lies at interface 1 and reaches 12.2 Å from it, and the amorphous SiO₂ at interface 2. The electrode is 5 atomic planes of rock-salt TiN(001). It has r²SCAN's lattice. The oxide has 2 O atoms beyond its formula for each interface. So thin a glass lies partly in layers along the electrodes. The clean stack has fields of its own, which a charged defect feels: its bands fall towards the boundary between the oxides from both sides, by about 1.2 eV through the SiO₂. The learned potential PET-MAD melted the oxide and cooled it over 19 ps to its bulk's density, with springs that kept the electrode whole, the silica fully bonded and the layers from mixing. r²SCAN took the lowest of 3 such stacks, tried 56 local disturbances on it (none of the last round lowered it by over 0.06 eV), and relaxed its atoms and period. It is one model, and a real interface has many structures. A barrier comes from a straight line through the oxide's inner potentials, extended towards the metal, though in a glass they can bend. ", "method": "Plane-wave PAW DFT, with waves that fade out about a cutoff of 510 eV and end at 561, a shifted 2×2×1 k-mesh and 0.2 eV of Gaussian smearing, extrapolated to none. The meta-GGA r²SCAN and the screened hybrid HSE06 each relaxed all the atoms, and the meta-GGA LAK is a single point on r²SCAN's structures. Each functional's last run had a search for lower electronic states, and a free spin unless a note says otherwise. A hybrid gives the oxide the widest gap of these, and is the least suited to the metal. The learned potential PET-MAD relaxed 15 starts at this site. r²SCAN relaxed 4 of the resulting forms and the unrelaxed site, and then the lowest with its ions moved as for a higher and a lower charge. HSE06 began from r²SCAN's lowest, from any near rival of another charge, from the unrelaxed site, and with those moves if a level lay near the Fermi level. Before r²SCAN's lowest form was chosen, another learned potential relaxed 64 distortions of the best so far, and r²SCAN relaxed 1 of the new forms that it gave. The lattice is the clean stack's. Every formation energy includes r²SCAN's step to a 4×4×1 mesh, which is −0.00 eV. The oxide's band edges are its bulk's in the same functional, lined up by the potential at its inner atoms. A glass's lie in the tails of its bands. The cell is neutral, so any charge on the defect comes from the electrodes, whose Fermi level sets it. Every value is for this cell's 8.6 × 10¹³ defects per cm², with no correction to a lone defect. Inside the oxide that density favours smaller charges, lowers a positive defect's levels and raises a negative one's. No value has vibrations or temperature.", "known_errors": "Against 10 measured barriers for electrons, in stacks with stoichiometric interfaces, HSE06 was 1.34 eV off on average (42% of their size), mostly too low. That failed our check, as it did no better between like cases than predicting no change. Against 8 measured barriers for electrons, in stacks with oxidised interfaces, HSE06 was 0.80 eV off on average (25% of their size), mostly too low. That failed our check, as it did no better between like cases than predicting no change. A defect's shift of the barrier had the measured sign in 9 of 9 cases in HSE06, as a median over sites, though 7 of those medians were under 0.1 eV. No formation energy or size of a shift was checked. Where this model's barriers differ from a real gate's, a defect inside the oxide can take another charge there, and its energy differs by about its charge times that. In r²SCAN, doubling the cell's area (at one k-point) lowered the formation energies of charged defects inside the oxide by 0.07 to 0.21 eV in HfO₂ (four cases, averaging 3.5% of their mean size) and by 0.4 to 0.5 eV in SiO₂ (three, 23%). It moved two in amorphous Al₂O₃ by −0.1 and +0.7 eV, the second of which had rebuilt the small cell's glass, and two at an interface by up to 0.06 eV. A harder search, from other random starts, agreed within 0.02 eV in 22 of 23 sampled cases, and lowered one O vacancy in a glass by 1.4 eV (23%). Both used only PET-MAD. Further starts from another learned potential lowered 5 of 50 cases by over 0.1 eV, by a median of 0.4 eV (19%) and up to 4.8, and the method says whether this case had those. No search annealed, so a lower form can still be missed, above all in a glass.", "notes": ["It's only metastable here: a relaxation in which the vacancy hopped or its surroundings rebonded gave a lower formation energy, of about 4.87 eV in r²SCAN."], "conventions": "A formation energy exchanges atoms with O₂ molecules. Edges and peaks count from the Fermi level, and the near atoms' places from the defect, with z rising through the oxide from interface 1 to 2. The barrier runs from the Fermi level to the oxide's conduction edge, and HSE06's is for its own relaxed stack. The bands' shift fades towards a far electrode because the two are shorted. A peak is one in the density of Kohn–Sham states on the oxide's atoms near the defect, between −5 and +2.8 eV, and isn't a charge transition level. An orbital of both spins that lay wholly on those atoms would count as two states. The defect's charge state counts from the clean site, and is inferred from the count of electrons, the spin and the electrode's gain of Bader electrons, where those agree. Other charge states are given if they were found within 0.7 eV in r²SCAN, or 0.35 in HSE06. The electrode's gain is a tenth to four fifths of the charge, since the oxide's polarisation offsets part of it, and its outer layer can take part. The energy of moving this site's O atom elsewhere is the vacancy's formation energy plus that of the O in its new place, in a separate cell with r²SCAN's structure, so the two don't interact. A negative scavenging energy means that the electrode's interior would take it. An O that is added at the interface often takes another's site and pushes that one along it or into the oxide, so its energy depends on this model's structure.", "the_site_in_the_clean_stack_in_r²SCAN": [{"atom": "O297", "bonds_angstrom": ["Si 1.63", "Si 1.64"], "bader_charge": -1.68}], "formation_energy_eV": {"HSE06": 5.64, "LAK": 5.64, "r²SCAN": 5.81}, "inferred_charge_state": {"HSE06": "0", "LAK": "0", "r²SCAN": "0"}, "scavenging_energies_eV": {"between the electrode's inner atoms": {"HSE06": 7.28, "LAK": 7.38, "r²SCAN": 7.34}, "in a vacancy of N that the electrode already has": {"HSE06": 1.66, "LAK": 1.16, "r²SCAN": 1.23}}, "moving_its_O_to_the_nearer_interface_eV": {"HSE06": 3.24, "LAK": 2.88, "r²SCAN": 3.26}, "electron_barrier_of_the_clean_interface_eV": {"HSE06": 2.99, "LAK": 2.54, "r²SCAN": 2.8}, "agreement_of_the_functionals": {"formation_energy": "the same sign in all, with a spread of 0.17 eV, or 3% of its mean size"}, "relaxed_structure": {"HSE06": {"bonds_angstrom": {"Si259": {"O264": 1.62, "O138": 1.63, "O234": 1.68, "Si252": 2.43}, "Si252": {"O262": 1.6, "O301": 1.64, "O246": 1.65, "Si259": 2.43}}, "distances_across_the_vacancy_angstrom": {"Si259–Si252": {"now": 2.43, "clean": 2.92}}, "new_bonds_between_host_atoms_angstrom": {"Si252–Si259": 2.43}, "largest_move_of_a_host_atom_angstrom": {"within 5 Å": 0.29, "beyond": 0.1}, "near_atoms_angstrom": {"Si259": [-0.79, -1.12, -0.27], "Si252": [-0.39, 0.73, 1.27], "O138": [-0.08, -1.56, -1.68], "O301": [0.03, 2.27, 0.88], "O262": [0.5, 0.26, 2.51], "O264": [-0.86, -2.33, 0.8], "O234": [-2.37, -0.84, -0.8], "O246": [-1.98, 0.71, 1.68], "O188": [-1.18, 0.91, -2.3], "Si275": [-2.61, 0.57, -1.58], "Hf148": [0.54, -0.13, -3.11], "O237": [-2.84, 1.79, -0.55], "O241": [2.77, -2.14, -0.19], "O169": [2.5, -0.82, -2.56], "Si295": [-3.22, 1.54, 1.03], "Si293": [-1.91, -2.58, 2.0], "O150": [1.06, 1.77, -3.2]}}, "r²SCAN": {"bonds_angstrom": {"Si259": {"O264": 1.62, "O138": 1.64, "O234": 1.68, "Si252": 2.43}, "Si252": {"O262": 1.6, "O301": 1.65, "O246": 1.65, "Si259": 2.43}}, "distances_across_the_vacancy_angstrom": {"Si259–Si252": {"now": 2.43, "clean": 2.91}}, "new_bonds_between_host_atoms_angstrom": {"Si252–Si259": 2.43}, "broken_bonds_angstrom": {"Hf136–O194": 2.94}, "largest_move_of_a_host_atom_angstrom": {"within 5 Å": 0.3, "beyond": 0.16}}}, "electrons": {"HSE06": {"oxide_edges_nearest_the_defect_in_the_clean_stack_eV": {"valence": -5.4, "conduction": 2.07}, "those_edges_as_the_layer_of_defects_shifts_them_eV": {"valence": -5.39, "conduction": 2.08}, "peaks_that_it_adds_in_that_gap": [{"eV": -4.48, "state": "filled", "states_on_the_near_atoms": 1.7, "mostly_on": ["Si259", "Si252", "O246"]}], "bader_electrons_gained_by_the_electrode": 0.0, "bader_charges": {"Si259": 2.43, "Si252": 2.58}, "their_changes_from_the_clean_stack": {"Si259": -0.89, "Si252": -0.76}, "spin_on_the_near_atoms_muB": 0.0, "shift_of_the_oxide's_bands_eV_by_distance_from_that_interface": {"4 Å": 0.03, "9 Å": 0.01, "13 Å": 0.0, "16 Å": -0.01, "19 Å": -0.02}}, "LAK": {"oxide_edges_nearest_the_defect_in_the_clean_stack_eV": {"valence": -4.66, "conduction": 1.56}, "those_edges_as_the_layer_of_defects_shifts_them_eV": {"valence": -4.61, "conduction": 1.61}, "peaks_that_it_adds_in_that_gap": [{"eV": -4.06, "state": "filled", "states_on_the_near_atoms": 1.6, "mostly_on": ["Si259", "Si252", "O246", "O264"]}], "bader_electrons_gained_by_the_electrode": 0.0, "bader_charges": {"Si259": 2.45, "Si252": 2.62}, "their_changes_from_the_clean_stack": {"Si259": -0.92, "Si252": -0.77}, "spin_on_the_near_atoms_muB": 0.0, "shift_of_the_oxide's_bands_eV_by_distance_from_that_interface": {"4 Å": 0.04, "9 Å": 0.05, "13 Å": 0.04, "16 Å": -0.01, "19 Å": -0.03}}, "r²SCAN": {"oxide_edges_nearest_the_defect_in_the_clean_stack_eV": {"valence": -4.52, "conduction": 1.84}, "those_edges_as_the_layer_of_defects_shifts_them_eV": {"valence": -4.47, "conduction": 1.89}, "peaks_that_it_adds_in_that_gap": [{"eV": -3.88, "state": "filled", "states_on_the_near_atoms": 1.7, "mostly_on": ["Si259", "Si252", "O246"]}], "bader_electrons_gained_by_the_electrode": -0.01, "bader_charges": {"Si259": 2.43, "Si252": 2.59}, "their_changes_from_the_clean_stack": {"Si259": -0.91, "Si252": -0.76}, "spin_on_the_near_atoms_muB": 0.0, "shift_of_the_oxide's_bands_eV_by_distance_from_that_interface": {"4 Å": 0.04, "9 Å": 0.05, "13 Å": 0.04, "16 Å": 0.0, "19 Å": -0.03}}}, "run_times": ["search of the defect's forms with the learned potential PET-MAD, 5 runs (310 to 312 atoms): 145 to 648 s each on 16 vCPUs (AMD EPYC).", "relaxation with r²SCAN, 16 runs (310 to 312 atoms): 142 to 713 s each on 16 vCPUs (AMD EPYC).", "single point with r²SCAN, 12 runs (310 to 312 atoms): 464 to 1,426 s each on 32 vCPUs (AMD EPYC, Intel Xeon).", "relaxation with r²SCAN, 8 runs (310 atoms): 458 to 1,422 s each on 32 vCPUs (AMD EPYC, Intel Xeon).", "relaxations with a learned potential, and not DFT, 5 runs (310 to 312 atoms): 9 to 16 s each on one shared H100.", "single point with HSE06, 2 runs (311 atoms): 339 to 355 s each on one H100.", "relaxation with HSE06 (311 atoms): 56 s on one H100.", "single point with HSE06, 5 runs (310 to 312 atoms): 262 to 483 s each on one H200.", "relaxation with HSE06, 2 runs (310 atoms): 76 to 85 s each on one H200.", "single point with LAK, 6 runs (310 to 312 atoms): 738 to 1,534 s each on 32 vCPUs (AMD EPYC).", "survey of an interstitial's places with the learned potential PET-MAD, 2 runs (312 atoms): 137 to 144 s each on 16 vCPUs (AMD EPYC).", "single point with PBEsol, 5 runs (310 to 312 atoms): 500 to 1,043 s each on 32 vCPUs (AMD EPYC)."]}